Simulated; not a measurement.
{"formula": "Fe2Mo3O8", "space_group": "Cmc2_1", "property": "electric field gradients and quadrupole couplings", "method": {"name": "r²SCAN+U (U = 2.5 eV on Fe and 2.7 eV on Mo)", "program": "dft", "known_error": "In our tests on 74 crystals, none a known magnet or with a U, 83 quadrupole couplings lay typically 10% from the measured ones, but small ones can be far off, and in four salts with nearly degenerate d orbitals Fe's Mössbauer splittings were mostly 1.6 to 3 times too large."}, "notes": ["The gradients are for atoms at rest. Vzz is the tensor's principal value of largest size. A coupling is the size of eQVzz/h, for the isotope's tabulated quadrupole moment Q (Stone, IAEA, INDC(NDS)-0833, 2021). A site's number counts its element's sites in the structure's order.", "The gradients are those of the magnetic state, whose order, uneven filling of the orbitals or slight distortion can give a site a gradient or an asymmetry that the structure's symmetry forbids. Where it makes a site's atoms differ, the largest is given. An NQR line leaves out the hyperfine field of that order, which would split it.", "The remaining notes are on the crystal's structure and ground state.", "In our tests on oxides, the gap in r²SCAN with a U missed measured ones by 0.5 eV on average, and was about as often too wide as too narrow.", "r²SCAN+U can choose the wrong magnetic order, or give one to a crystal that really has none.", "With a U, an order of the d orbitals can distort a crystal far more than it really does.", "A U works against bonds between atoms of Mo or W, and favours moments in their place: in our tests with r²SCAN, it removed the pairs of MoO₂'s measured structure, and took the real La₂Mo₂O₇ from 9 to 67 meV per atom above the hull. This crystal has such bonds, so its energy above the hull is probably too high."], "caution": "The crystal's structure or ground state is in some doubt; see the notes after the results.", "structure": {"cell": {"a": 5.778, "b": 10.014, "c": 10.13}, "sites": [["Fe", "4a", 0, 0.1684, 0], ["Fe", "4a", 0, 0.1685, 0.4403], ["Mo", "4a", 0, 0.3548, 0.7371], ["Mo", "8b", 0.2182, 0.4275, 0.2373], ["O", "4a", 0, 0.0152, 0.8528], ["O", "4a", 0, 0.1654, 0.6345], ["O", "4a", 0, 0.3333, 0.1218], ["O", "4a", 0, 0.4996, 0.3775], ["O", "8b", 0.2342, 0.2449, 0.8471], ["O", "8b", 0.2496, 0.0826, 0.1229]], "relaxed_in": "r²SCAN+U (U = 2.5 eV on Fe and 2.7 eV on Mo)", "starting_structure": "a measured one from the Crystallography Open Database"}, "values": {"sites": {"Fe1": {"Vzz_1e21_V_per_m2": 17.6, "asymmetry": 0.19}, "Fe2": {"Vzz_1e21_V_per_m2": 18.3, "asymmetry": 0.06}, "Mo1": {"Vzz_1e21_V_per_m2": -7.13, "asymmetry": 0.65, "isotope": "95Mo", "quadrupole_coupling_size_MHz": 3.79, "highest_NQR_line_MHz": 1.06}, "Mo2": {"Vzz_1e21_V_per_m2": -8.41, "asymmetry": 0.54, "isotope": "95Mo", "quadrupole_coupling_size_MHz": 4.47, "highest_NQR_line_MHz": 1.28}, "O1": {"Vzz_1e21_V_per_m2": -1.25, "asymmetry": 0.06, "Vzz_axis": "towards a neighbouring Fe", "isotope": "17O", "quadrupole_coupling_size_MHz": 0.772, "highest_NQR_line_MHz": 0.231}, "O2": {"Vzz_1e21_V_per_m2": 0.38, "asymmetry": 0.26, "Vzz_axis": "along c (towards a neighbouring Fe)", "isotope": "17O", "quadrupole_coupling_size_MHz": 0.233, "highest_NQR_line_MHz": 0.069}, "O3": {"Vzz_1e21_V_per_m2": -2.27, "asymmetry": 0.64, "Vzz_axis": "at 89° to its shortest bond (to Mo)", "isotope": "17O", "quadrupole_coupling_size_MHz": 1.4, "highest_NQR_line_MHz": 0.394}, "O4": {"Vzz_1e21_V_per_m2": -2.02, "asymmetry": 0.01, "Vzz_axis": "along c", "isotope": "17O", "quadrupole_coupling_size_MHz": 1.25, "highest_NQR_line_MHz": 0.375}, "O5": {"Vzz_1e21_V_per_m2": -1.57, "asymmetry": 0.15, "Vzz_axis": "towards a neighbouring Fe", "isotope": "17O", "quadrupole_coupling_size_MHz": 0.969, "highest_NQR_line_MHz": 0.289}, "O6": {"Vzz_1e21_V_per_m2": 1.88, "asymmetry": 0.57, "Vzz_axis": "at 48° to its shortest bond (to Mo)", "isotope": "17O", "quadrupole_coupling_size_MHz": 1.16, "highest_NQR_line_MHz": 0.331}}}, "ground_state": {"method": "r²SCAN+U", "program": "dft", "energy_above_hull_meV_per_atom": 94, "magnetic_order": "antiferromagnetic"}, "notes_on_the_results": {"notes": ["By Löwdin's projections, O3's p orbital along the axis of Vzz holds 1.66 electrons, and the two across it 1.62 each on average; O4's p orbital along the axis of Vzz holds 1.64 electrons, and the two across it 1.57 each on average; O6's p orbital along the axis of Vzz holds 1.59 electrons, and the two across it 1.65 each on average. These counts move charge from anions to cations, so they compare only between sites with like neighbours, and to about 0.03 electron. In our tests an imbalance of under 0.2 electron followed the gradient poorly.", "The remaining notes are on the crystal's structure and ground state.", "The crystal's structure is within 0.1 Å of space group P6_3mc.", "The crystal's relaxation began in space group P6_3mc with 26 atoms in the primitive cell, and didn't keep that symmetry.", "Started from a learned potential's guess instead, DFT relaxes the crystal into another form, with space group Cmc2_1 and 12.08 Å³ per atom, which is 5 meV per atom lower, and which the energy above the hull doesn't count.", "The electrons with a U may settle in several states, and this is the lowest that a search found in this cell."]}, "run_times": {"this_property": ["r²SCAN+U single point with electric field gradients (26 atoms, 144 k-points, spin-polarised): 1.8 min on 16 vCPUs (Intel Xeon).", "r²SCAN+U single point (26 atoms, 144 k-points, spin-polarised): 1.8 min on 16 vCPUs (AMD EPYC).", "Together these used 56 vCPU-minutes."]}}